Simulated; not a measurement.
{"pair": "Fe–Ag", "atomic_numbers": [26, 47], "series": ["Short-range repulsion between Fe and another atom", "Short-range repulsion between Ag and another atom"], "about": "The energy of two neutral atoms as they're pushed together, over that of the separate atoms in the same method. It sets how an ion scatters and slows in plasma etching, sputtering and implantation. Each value is that of the lowest electronic state found with the nuclei at rest. A real collision can be too fast to stay in that state, and can eject electrons, and in a solid the neighbours change the last few eV.", "method": "All-electron calculations in PySCF, spin-unrestricted, with scalar relativity (spin-free X2C), Gaussian nuclei, density fitting and no spin–orbit coupling. The basis is Dyall's uncontracted all-electron triple-zeta one, to which we added even-tempered diffuse functions, and d and f functions in its gaps. It has no counterpoise correction. Of the functionals, r²SCAN is the main one, and only ωB97M-V has a term for dispersion.", "search": "At each distance r²SCAN searched the spins and the numbers of filled σ, π, δ and φ orbitals, in the like double-zeta basis, with real orbitals and the symmetry C2v. It moved one electron at a time, tried the neighbouring distances' configurations and orbitals, and tried opposite spins on the two atoms. The other methods ranked up to twelve of its configurations within 2 eV of its lowest, in that basis. Its own lowest few and each of theirs were then run in the triple-zeta basis, where each method gives its lowest. They all start from r²SCAN's orbitals, so they can miss a state that it puts higher or lacks, as where Hartree–Fock would part the two spins further, or slide into another of the same symmetry. No solution's stability was tested, so one may be a saddle point, and too high. For each free atom, up to eight within 2 eV were run in every method. A d-block atom was also run from every high-spin filling of its s and d orbitals, and of their hybrids. Under about 100 eV, Hartree–Fock then made a like search of its own for the pair, and gives the lower of its two results. MP2 and CCSD(T) weren't run on that search's states.", "correlated_methods": "CCSD(T) is unrestricted MP2 in the triple-zeta basis, plus the difference between CCSD(T) and MP2 in the double-zeta one, without its highest empty orbitals. For the pair it's the lowest over the configurations that are lowest in r²SCAN, ωB97M-V or MP2. A run with an amplitude over 0.6 has broken down, and isn't counted, for the pair or for an atom. CCSD(T) also needs the same Hartree–Fock determinant in both bases. So under 100 eV it isn't given where a jump in the difference between their MP2 correlation energies suggests otherwise, as at about 0.2% of points. MP2 and CCSD(T) correlate the outer 35 of the 73 electrons, and are given only at distances where a gap still lies between those and the rest. In MP2 tests of four heavy pairs that freeze shallow shells, that raised the repulsion by up to 4% at 20 to 110 eV, and by up to 16% at a few eV.", "formulas": "ZBL, Kr–C and Molière aren't calculations of this pair. They're the general screened Coulomb formulas that simulators of sputtering and implantation use, with the last two on Firsov's screening length, as in SDTrimSP's manual (Mutzke et al., report IPP 2019-02).", "numerical_checks": "A sample of 89 pairs was searched again, about twice as widely. Atoms with open d shells are the hardest to search, and there is one such atom in 39 of those pairs, and two in 14. Of the sample's 1845 distances, the second search was over 0.05 eV lower at 5 (at worst by 0.08 eV, for Mg–La at 2.2 Å, or 4% of its energy of 2.11 eV), and the first at 4 (at worst by 0.12 eV, for Br–Zr at 2 Å, or 7.1% of its energy of -1.67 eV). At 24 test geometries of 12 pairs, a much finer grid, exact integrals on the same density, and dropping fewer nearly dependent functions each moved r²SCAN's repulsion by at most 0.004 eV, and at most 0.7%.", "lab_check": "This sort of pair hasn't been checked against measurements, which we have only for pairs of noble gases. Pairs of noble gases missed our check against 26 curves of 14 pairs, which were fitted to the scattering of fast beams between 1954 and 1974, and mostly come from one review (Leonas, Sov. Phys. Usp. 15, 266 (1973)). At the middles of those curves, from 0.4 to 78 eV, r²SCAN's closest approach is off by a mean 5.4% (the mark was 5%, the signed mean is +3.7% and the worst 13%), CCSD(T)'s by 5.4% and the ZBL formula's by 9.7%. In its changes between pairs, of a mean 0.61 Å, r²SCAN is off by 21% (the mark was a third), with the right sign in 219 of the 222 over 0.1 Å.", "doubts": ["Some of these results are doubtful; see the notes after them."], "free_atoms_in_r²SCAN": {"Fe": {"spin": 4, "highest_filled_level_eV": -4.53}, "Ag": {"spin": 1, "highest_filled_level_eV": -4.94}}, "energies_eV": [{"distance_Å": 0.3, "r²SCAN": 7849.4, "LDA": 7829.3, "PBE0": 7845.0, "ωB97M-V": 7849.6, "Hartree–Fock": 7857.8, "MP2": 7853.7, "CCSD(T)": 7854.6, "ZBL": 7947.6, "Kr–C": 7744.3, "Molière": 8100.0}, {"distance_Å": 0.35, "r²SCAN": 5275.8, "LDA": 5259.9, "PBE0": 5272.7, "ωB97M-V": 5276.2, "Hartree–Fock": 5282.5, "MP2": 5279.1, "CCSD(T)": 5279.8, "ZBL": 5356.7, "Kr–C": 5231.1, "Molière": 5706.6}, {"distance_Å": 0.4, "r²SCAN": 3669.0, "LDA": 3655.3, "PBE0": 3666.4, "ωB97M-V": 3669.4, "Hartree–Fock": 3674.3, "MP2": 3672.1, "CCSD(T)": 3672.4, "ZBL": 3734.8, "Kr–C": 3646.1, "Molière": 4149.2}, {"distance_Å": 0.45, "r²SCAN": 2634.2, "LDA": 2622.5, "PBE0": 2632.3, "ωB97M-V": 2635.0, "Hartree–Fock": 2639.7, "MP2": 2637.4, "CCSD(T)": 2637.7, "ZBL": 2675.8, "Kr–C": 2606.2, "Molière": 3085.8}, {"distance_Å": 0.5, "r²SCAN": 1940.5, "LDA": 1930.9, "PBE0": 1939.5, "ωB97M-V": 1942.0, "Hartree–Fock": 1946.9, "MP2": 1943.5, "CCSD(T)": 1944.5, "ZBL": 1960.0, "Kr–C": 1902.4, "Molière": 2333.6}, {"distance_Å": 0.6, "r²SCAN": 1033.3, "LDA": 1026.4, "PBE0": 1032.4, "ωB97M-V": 1034.4, "Hartree–Fock": 1037.2, "MP2": 1034.2, "CCSD(T)": 1035.0, "ZBL": 1107.9, "Kr–C": 1066.1, "Molière": 1382.3}, {"distance_Å": 0.7, "r²SCAN": 568.3, "LDA": 563.3, "PBE0": 568.0, "ωB97M-V": 569.6, "Hartree–Fock": 572.1, "MP2": 568.4, "CCSD(T)": 569.6, "ZBL": 659.9, "Kr–C": 629.5, "Molière": 845.7}, {"distance_Å": 0.8, "r²SCAN": 331.5, "LDA": 327.6, "PBE0": 331.6, "ωB97M-V": 332.8, "Hartree–Fock": 335.7, "MP2": 331.1, "CCSD(T)": 332.6, "ZBL": 408.6, "Kr–C": 386.5, "Molière": 529.0}, {"distance_Å": 0.9, "r²SCAN": 202.8, "LDA": 199.5, "PBE0": 203.1, "ωB97M-V": 204.2, "Hartree–Fock": 207.8, "MP2": 201.9, "CCSD(T)": 203.8, "ZBL": 260.8, "Kr–C": 244.3, "Molière": 336.3}, {"distance_Å": 1.0, "r²SCAN": 128.1, "LDA": 125.0, "PBE0": 128.7, "ωB97M-V": 129.5, "Hartree–Fock": 134.2, "MP2": 126.8, "CCSD(T)": 129.2, "ZBL": 170.6, "Kr–C": 157.9, "Molière": 216.6}, {"distance_Å": 1.1, "r²SCAN": 82.44, "LDA": 79.41, "PBE0": 83.25, "ωB97M-V": 83.88, "Hartree–Fock": 89.67, "MP2": 80.78, "CCSD(T)": 83.63, "ZBL": 114.0, "Kr–C": 103.7, "Molière": 140.8}, {"distance_Å": 1.2, "r²SCAN": 52.96, "LDA": 50.16, "PBE0": 53.86, "ωB97M-V": 54.53, "Hartree–Fock": 60.35, "MP2": 52.14, "CCSD(T)": 54.28, "ZBL": 77.68, "Kr–C": 69.05, "Molière": 92.38}, {"distance_Å": 1.3, "r²SCAN": 34.08, "LDA": 31.43, "PBE0": 35.02, "ωB97M-V": 35.63, "Hartree–Fock": 41.22, "MP2": 33.73, "CCSD(T)": 35.29, "ZBL": 53.82, "Kr–C": 46.43, "Molière": 61.01}, {"distance_Å": 1.4, "r²SCAN": 22.15, "LDA": 19.62, "PBE0": 23.09, "ωB97M-V": 23.64, "Hartree–Fock": 27.08, "MP2": 22.44, "CCSD(T)": 23.33, "ZBL": 37.88, "Kr–C": 31.48, "Molière": 40.53}, {"distance_Å": 1.5, "r²SCAN": 13.77, "LDA": 12.07, "PBE0": 14.63, "ωB97M-V": 15.15, "Hartree–Fock": 17.91, "MP2": 14.35, "CCSD(T)": 14.79, "ZBL": 27.05, "Kr–C": 21.48, "Molière": 27.07}, {"distance_Å": 1.6, "r²SCAN": 8.302, "LDA": 7.001, "PBE0": 9.101, "ωB97M-V": 9.583, "Hartree–Fock": 11.91, "MP2": 8.926, "CCSD(T)": 9.228, "ZBL": 19.57, "Kr–C": 14.74, "Molière": 18.16}, {"distance_Å": 1.8, "r²SCAN": 2.492, "LDA": 1.33, "PBE0": 3.147, "ωB97M-V": 3.511, "Hartree–Fock": 5.269, "MP2": 2.769, "CCSD(T)": 3.232, "ZBL": 10.61, "Kr–C": 7.027, "Molière": 8.262}, {"distance_Å": 2.0, "r²SCAN": -0.011, "LDA": -1.006, "PBE0": 0.564, "ωB97M-V": 0.692, "Hartree–Fock": 2.202, "MP2": -0.101, "ZBL": 5.981, "Kr–C": 3.397, "Molière": 3.807}, {"distance_Å": 2.2, "r²SCAN": -1.035, "LDA": -1.839, "PBE0": -0.56, "ωB97M-V": -0.49, "Hartree–Fock": 0.744, "MP2": -1.153, "CCSD(T)": -0.326, "ZBL": 3.48, "Kr–C": 1.66, "Molière": 1.772}], "closest_approach": {"about": "The turning point of a head-on collision with that energy in the centre-of-mass frame, by interpolating each method's energies.", "values": [{"energy_eV": 1, "distance_Å": {"r²SCAN": 1.897, "LDA": 1.82, "PBE0": 1.953, "ωB97M-V": 1.968, "Hartree–Fock": 2.149, "MP2": 1.9, "ZBL": 2.695, "Kr–C": 2.343, "Molière": 2.351}, "formulas'_errors_in_%_of_r²SCAN's_distance": {"ZBL": 42.0, "Kr–C": 23.5, "Molière": 23.9}, "of_the_methods_but_Hartree–Fock": {"spread_in_%_of_r²SCAN's_distance": 7.8, "against_ZBL": "all stop the atoms closer together"}}, {"energy_eV": 3, "distance_Å": {"r²SCAN": 1.774, "LDA": 1.721, "PBE0": 1.808, "ωB97M-V": 1.826, "Hartree–Fock": 1.933, "MP2": 1.789, "ZBL": 2.256, "Kr–C": 2.035, "Molière": 2.062}, "formulas'_errors_in_%_of_r²SCAN's_distance": {"ZBL": 27.2, "Kr–C": 14.7, "Molière": 16.2}, "of_the_methods_but_Hartree–Fock": {"spread_in_%_of_r²SCAN's_distance": 6.0, "against_ZBL": "all stop the atoms closer together"}}, {"energy_eV": 10, "distance_Å": {"r²SCAN": 1.564, "LDA": 1.536, "PBE0": 1.581, "ωB97M-V": 1.591, "Hartree–Fock": 1.643, "MP2": 1.577, "CCSD(T)": 1.583, "ZBL": 1.82, "Kr–C": 1.704, "Molière": 1.751}, "formulas'_errors_in_%_of_r²SCAN's_distance": {"ZBL": 16.4, "Kr–C": 9.0, "Molière": 12.0}, "of_the_methods_but_Hartree–Fock": {"spread_in_%_of_r²SCAN's_distance": 3.5, "against_ZBL": "all stop the atoms closer together"}}, {"energy_eV": 30, "distance_Å": {"r²SCAN": 1.33, "LDA": 1.31, "PBE0": 1.337, "ωB97M-V": 1.342, "Hartree–Fock": 1.376, "MP2": 1.329, "CCSD(T)": 1.339, "ZBL": 1.469, "Kr–C": 1.412, "Molière": 1.474}, "formulas'_errors_in_%_of_r²SCAN's_distance": {"ZBL": 10.5, "Kr–C": 6.2, "Molière": 10.9}, "of_the_methods_but_Hartree–Fock": {"spread_in_%_of_r²SCAN's_distance": 2.4, "against_ZBL": "all stop the atoms closer together"}}, {"energy_eV": 100, "distance_Å": {"r²SCAN": 1.056, "LDA": 1.049, "PBE0": 1.058, "ωB97M-V": 1.059, "Hartree–Fock": 1.073, "MP2": 1.052, "CCSD(T)": 1.059, "ZBL": 1.134, "Kr–C": 1.109, "Molière": 1.181}, "formulas'_errors_in_%_of_r²SCAN's_distance": {"ZBL": 7.4, "Kr–C": 5.0, "Molière": 11.8}, "of_the_methods_but_Hartree–Fock": {"spread_in_%_of_r²SCAN's_distance": 1.0, "against_ZBL": "all stop the atoms closer together"}}, {"energy_eV": 300, "distance_Å": {"r²SCAN": 0.82, "LDA": 0.817, "PBE0": 0.82, "ωB97M-V": 0.821, "Hartree–Fock": 0.823, "MP2": 0.819, "CCSD(T)": 0.82, "ZBL": 0.868, "Kr–C": 0.855, "Molière": 0.926}, "formulas'_errors_in_%_of_r²SCAN's_distance": {"ZBL": 5.9, "Kr–C": 4.3, "Molière": 12.9}, "of_the_methods_but_Hartree–Fock": {"spread_in_%_of_r²SCAN's_distance": 0.4, "against_ZBL": "all stop the atoms closer together"}}, {"energy_eV": 1000, "distance_Å": {"r²SCAN": 0.605, "LDA": 0.604, "PBE0": 0.605, "ωB97M-V": 0.606, "Hartree–Fock": 0.606, "MP2": 0.605, "CCSD(T)": 0.606, "ZBL": 0.619, "Kr–C": 0.612, "Molière": 0.665}, "formulas'_errors_in_%_of_r²SCAN's_distance": {"ZBL": 2.3, "Kr–C": 1.0, "Molière": 9.9}, "of_the_methods_but_Hartree–Fock": {"spread_in_%_of_r²SCAN's_distance": 0.2, "against_ZBL": "all stop the atoms closer together"}}, {"energy_eV": 3000, "distance_Å": {"r²SCAN": 0.4299, "LDA": 0.4292, "PBE0": 0.4298, "ωB97M-V": 0.4299, "Hartree–Fock": 0.4301, "MP2": 0.43, "CCSD(T)": 0.43, "ZBL": 0.4324, "Kr–C": 0.4286, "Molière": 0.4549}, "formulas'_errors_in_%_of_r²SCAN's_distance": {"ZBL": 0.6, "Kr–C": -0.3, "Molière": 5.8}, "of_the_methods_but_Hartree–Fock": {"spread_in_%_of_r²SCAN's_distance": 0.2, "against_ZBL": "all stop the atoms closer together"}}]}, "momentum_transfer_cross_section": {"about": "The classical scattering integral of 1 − cos θ over the impact area, at that energy in the centre-of-mass frame, by our own quadrature. A calculated curve counts only where it's positive, so the pair's attraction is left out. The nuclear stopping is the energy that the moving atom loses to one at rest, integrated over the impact area, and so is that area times half its loss in a head-on collision. It's for the elements' mean masses, and leaves out electronic stopping.", "values": [{"energy_eV": 100, "area_Å²": {"r²SCAN": 4.08, "LDA": 4.01, "PBE0": 4.1, "ωB97M-V": 4.11, "MP2": 4.05, "CCSD(T)": 4.1, "ZBL": 4.72, "Kr–C": 4.49, "Molière": 5.02}, "formulas'_errors_in_%_of_r²SCAN's_area": {"ZBL": 15.8, "Kr–C": 10.1, "Molière": 23.1}, "nuclear_stopping": {"Fe on Ag": {"energy_in_the_laboratory_eV": 152, "eV_Å²": {"r²SCAN": 278.0, "ZBL": 322.0}}, "Ag on Fe": {"energy_in_the_laboratory_eV": 293, "eV_Å²": {"r²SCAN": 537.0, "ZBL": 622.0}}}}, {"energy_eV": 300, "area_Å²": {"r²SCAN": 2.52, "LDA": 2.5, "PBE0": 2.52, "ωB97M-V": 2.53, "MP2": 2.51, "CCSD(T)": 2.52, "ZBL": 2.84, "Kr–C": 2.75, "Molière": 3.19}, "formulas'_errors_in_%_of_r²SCAN's_area": {"ZBL": 12.7, "Kr–C": 9.1, "Molière": 26.5}, "nuclear_stopping": {"Fe on Ag": {"energy_in_the_laboratory_eV": 455, "eV_Å²": {"r²SCAN": 516.0, "ZBL": 582.0}}, "Ag on Fe": {"energy_in_the_laboratory_eV": 879, "eV_Å²": {"r²SCAN": 996.0, "ZBL": 1120.0}}}}, {"energy_eV": 1000, "area_Å²": {"r²SCAN": 1.39, "LDA": 1.39, "PBE0": 1.39, "ωB97M-V": 1.39, "MP2": 1.39, "CCSD(T)": 1.39, "ZBL": 1.5, "Kr–C": 1.47, "Molière": 1.74}, "formulas'_errors_in_%_of_r²SCAN's_area": {"ZBL": 7.9, "Kr–C": 5.2, "Molière": 24.8}, "nuclear_stopping": {"Fe on Ag": {"energy_in_the_laboratory_eV": 1518, "eV_Å²": {"r²SCAN": 951.0, "ZBL": 1030.0}}, "Ag on Fe": {"energy_in_the_laboratory_eV": 2932, "eV_Å²": {"r²SCAN": 1840.0, "ZBL": 1980.0}}}}, {"energy_eV": 3000, "area_Å²": {"r²SCAN": 0.755, "LDA": 0.753, "PBE0": 0.754, "ωB97M-V": 0.755, "MP2": 0.755, "CCSD(T)": 0.755, "ZBL": 0.767, "Kr–C": 0.752, "Molière": 0.873}, "formulas'_errors_in_%_of_r²SCAN's_area": {"ZBL": 1.6, "Kr–C": -0.4, "Molière": 15.7}, "nuclear_stopping": {"Fe on Ag": {"energy_in_the_laboratory_eV": 4553, "eV_Å²": {"r²SCAN": 1540.0, "ZBL": 1570.0}}, "Ag on Fe": {"energy_in_the_laboratory_eV": 8795, "eV_Å²": {"r²SCAN": 2980.0, "ZBL": 3030.0}}}}]}, "electronic_states": {"about": "In r²SCAN. The screening is the energy as a share of the bare nuclei's repulsion. The spin is the excess of electrons with one spin over those with the other, or 2S. Where S² is well over S(S + 1), the determinant mixes several spin states, and its spin needn't be the true ground state's. Other methods' spins are given where their lowest configuration's differs. A dipole is positive if the second atom's end is. The next configuration's energy is over the lowest's, and is given only where one that was run lies within 1 eV. It has to differ in its numbers of σ, π, δ or φ electrons, or of doubly filled orbitals.", "values": [{"distance_Å": 0.3, "screening": 0.134, "electrons": "30 σ, 31 π, 12 δ", "spin": 1, "S²": 1.07, "highest_filled_level_eV": -4.91, "dipole_D": 1.01, "next_configuration_eV": 0.62, "starts_tried": 5}, {"distance_Å": 0.35, "screening": 0.105, "electrons": "29 σ, 32 π, 12 δ", "spin": 1, "S²": 0.76, "highest_filled_level_eV": -5.76, "dipole_D": 2.31, "starts_tried": 6}, {"distance_Å": 0.4, "screening": 0.0834, "electrons": "29 σ, 32 π, 12 δ", "spin": 1, "S²": 0.76, "highest_filled_level_eV": -6.02, "dipole_D": 2.32, "starts_tried": 7}, {"distance_Å": 0.45, "screening": 0.0674, "electrons": "29 σ, 32 π, 12 δ", "spin": 1, "S²": 0.77, "highest_filled_level_eV": -5.6, "dipole_D": 2.65, "next_configuration_eV": 0.98, "starts_tried": 15}, {"distance_Å": 0.5, "screening": 0.0551, "electrons": "30 σ, 31 π, 12 δ", "spin": 3, "S²": 3.76, "highest_filled_level_eV": -5.23, "dipole_D": 0.93, "next_configuration_eV": 0.37, "starts_tried": 19}, {"distance_Å": 0.6, "screening": 0.0352, "electrons": "31 σ, 30 π, 12 δ", "spin": 3, "S²": 3.76, "highest_filled_level_eV": -4.52, "dipole_D": 0.26, "next_configuration_eV": 0.53, "starts_tried": 14}, {"distance_Å": 0.7, "screening": 0.0226, "electrons": "31 σ, 30 π, 12 δ", "spin": 3, "S²": 3.75, "highest_filled_level_eV": -4.38, "dipole_D": 0.38, "next_configuration_eV": 0.42, "starts_tried": 14}, {"distance_Å": 0.8, "screening": 0.0151, "electrons": "31 σ, 30 π, 12 δ", "spin": 3, "S²": 3.76, "highest_filled_level_eV": -4.44, "dipole_D": 0.56, "next_configuration_eV": 0.4, "starts_tried": 13}, {"distance_Å": 0.9, "screening": 0.0104, "electrons": "31 σ, 30 π, 12 δ", "spin": 3, "S²": 3.76, "highest_filled_level_eV": -4.59, "dipole_D": 0.77, "next_configuration_eV": 0.55, "starts_tried": 13}, {"distance_Å": 1.0, "screening": 0.00728, "electrons": "31 σ, 30 π, 12 δ", "spin": 3, "S²": 3.76, "highest_filled_level_eV": -4.68, "dipole_D": 1.12, "next_configuration_eV": 0.76, "starts_tried": 14}, {"distance_Å": 1.1, "screening": 0.00515, "electrons": "31 σ, 30 π, 12 δ", "spin": 3, "S²": 3.76, "highest_filled_level_eV": -4.38, "dipole_D": 1.56, "next_configuration_eV": 0.37, "starts_tried": 18}, {"distance_Å": 1.2, "screening": 0.00361, "electrons": "31 σ, 30 π, 12 δ", "spin": 3, "S²": 3.76, "highest_filled_level_eV": -4.09, "dipole_D": 0.48, "next_configuration_eV": 0.55, "starts_tried": 16}, {"distance_Å": 1.3, "screening": 0.00252, "electrons": "31 σ, 30 π, 12 δ", "spin": 3, "S²": 3.76, "highest_filled_level_eV": -4.05, "dipole_D": -0.1, "next_configuration_eV": 0.9, "starts_tried": 17}, {"distance_Å": 1.4, "screening": 0.00176, "electrons": "31 σ, 30 π, 12 δ", "spin": 3, "S²": 3.76, "highest_filled_level_eV": -3.4, "dipole_D": -0.55, "spin_in_other_methods": {"Hartree–Fock": 5}, "next_configuration_eV": 0.15, "starts_tried": 22}, {"distance_Å": 1.5, "screening": 0.00117, "electrons": "32 σ, 30 π, 11 δ", "spin": 5, "S²": 8.78, "highest_filled_level_eV": -3.85, "dipole_D": 0.15, "spin_in_other_methods": {"LDA": 3}, "next_configuration_eV": 0.27, "starts_tried": 24}, {"distance_Å": 1.6, "screening": 0.000755, "electrons": "32 σ, 30 π, 11 δ", "spin": 5, "S²": 8.78, "highest_filled_level_eV": -3.95, "dipole_D": 0.01, "spin_in_other_methods": {"LDA": 3}, "next_configuration_eV": 0.24, "starts_tried": 22}, {"distance_Å": 1.8, "screening": 0.000255, "electrons": "32 σ, 30 π, 11 δ", "spin": 5, "S²": 8.78, "highest_filled_level_eV": -4.08, "dipole_D": -0.25, "spin_in_other_methods": {"LDA": 3, "ωB97M-V": 3, "MP2": 3}, "next_configuration_eV": 0.07, "starts_tried": 31}, {"distance_Å": 2.0, "screening": -1.21e-06, "electrons": "32 σ, 30 π, 11 δ", "spin": 3, "S²": 4.05, "highest_filled_level_eV": -3.43, "dipole_D": -0.31, "spin_in_other_methods": {"Hartree–Fock": 5}, "next_configuration_eV": 0.01, "starts_tried": 30}, {"distance_Å": 2.2, "screening": -0.000129, "electrons": "32 σ, 30 π, 11 δ", "spin": 3, "S²": 4.04, "highest_filled_level_eV": -3.51, "dipole_D": -0.24, "spin_in_other_methods": {"Hartree–Fock": 5}, "next_configuration_eV": 0.03, "starts_tried": 29}]}, "convergence_with_the_basis": [{"distance_Å": 0.45, "r²SCAN_eV": {"double_zeta": 2672.9, "triple_zeta": 2634.2, "quadruple_zeta": 2627.5}, "triple_over_quadruple_in_%": 0.3}, {"distance_Å": 0.8, "r²SCAN_eV": {"double_zeta": 338.7, "triple_zeta": 331.5, "quadruple_zeta": 330.0}, "triple_over_quadruple_in_%": 0.4}, {"distance_Å": 1.3, "r²SCAN_eV": {"double_zeta": 34.75, "triple_zeta": 34.08, "quadruple_zeta": 33.99}, "triple_over_quadruple_in_%": 0.3}, {"distance_Å": 1.8, "r²SCAN_eV": {"double_zeta": 2.537, "triple_zeta": 2.492, "quadruple_zeta": 2.485}, "triple_over_quadruple_in_%": 0.3}], "against_VASP": {"about": "How close VASP's PAW files can come. These are other runs than those above: r²SCAN without spin and with Fermi smearing of 0.3 eV, for the pair and its atoms, so that both codes treat spin and occupations alike. The values are free energies. VASP had its PBE-made files, a cubic box of 11 Å and the stated cutoff. Its error is against PySCF with all electrons, and includes those of its frozen cores, its overlapping spheres, its cutoff and its box, and that of PySCF's basis. The box's reached 3.5% in tests with Cs, at 3 eV. VASP's error is given as a percentage only where the all-electron repulsion is over 3 eV. A null is a run that didn't converge or finish, as VASP's may not where its spheres overlap far.", "values": [{"distance_Å": 1.0, "all_electrons_eV": 125.6, "VASP_eV": {"Fe and Ag at 400 eV": 46.73, "Fe_pv and Ag_pv at 400 eV": 118.6, "Fe_sv_GW and Ag_sv_GW at 900 eV": 155.3}, "error_in_%": {"Fe and Ag at 400 eV": -62.8, "Fe_pv and Ag_pv at 400 eV": -5.5, "Fe_sv_GW and Ag_sv_GW at 900 eV": 23.7}}, {"distance_Å": 1.1, "all_electrons_eV": 79.76, "VASP_eV": {"Fe and Ag at 400 eV": 29.81, "Fe_pv and Ag_pv at 400 eV": 70.48, "Fe_sv_GW and Ag_sv_GW at 900 eV": 90.54}, "error_in_%": {"Fe and Ag at 400 eV": -62.6, "Fe_pv and Ag_pv at 400 eV": -11.6, "Fe_sv_GW and Ag_sv_GW at 900 eV": 13.5}}, {"distance_Å": 1.2, "all_electrons_eV": 50.52, "VASP_eV": {"Fe and Ag at 400 eV": 20.92, "Fe_pv and Ag_pv at 400 eV": 44.32, "Fe_sv_GW and Ag_sv_GW at 900 eV": 54.35}, "error_in_%": {"Fe and Ag at 400 eV": -58.6, "Fe_pv and Ag_pv at 400 eV": -12.3, "Fe_sv_GW and Ag_sv_GW at 900 eV": 7.6}}, {"distance_Å": 1.3, "all_electrons_eV": 31.76, "VASP_eV": {"Fe and Ag at 400 eV": 15.58, "Fe_pv and Ag_pv at 400 eV": 29.1, "Fe_sv_GW and Ag_sv_GW at 900 eV": 33.18}, "error_in_%": {"Fe and Ag at 400 eV": -51.0, "Fe_pv and Ag_pv at 400 eV": -8.4, "Fe_sv_GW and Ag_sv_GW at 900 eV": 4.5}}, {"distance_Å": 1.4, "all_electrons_eV": 19.76, "VASP_eV": {"Fe and Ag at 400 eV": 11.64, "Fe_pv and Ag_pv at 400 eV": 19.39, "Fe_sv_GW and Ag_sv_GW at 900 eV": 20.25}, "error_in_%": {"Fe and Ag at 400 eV": -41.1, "Fe_pv and Ag_pv at 400 eV": -1.9, "Fe_sv_GW and Ag_sv_GW at 900 eV": 2.4}}, {"distance_Å": 1.5, "all_electrons_eV": 11.99, "VASP_eV": {"Fe and Ag at 400 eV": 8.353, "Fe_pv and Ag_pv at 400 eV": 12.57, "Fe_sv_GW and Ag_sv_GW at 900 eV": 12.14}, "error_in_%": {"Fe and Ag at 400 eV": -30.3, "Fe_pv and Ag_pv at 400 eV": 4.9, "Fe_sv_GW and Ag_sv_GW at 900 eV": 1.2}}, {"distance_Å": 1.6, "all_electrons_eV": 6.903, "VASP_eV": {"Fe and Ag at 400 eV": 5.492, "Fe_pv and Ag_pv at 400 eV": 7.535, "Fe_sv_GW and Ag_sv_GW at 900 eV": 6.954}, "error_in_%": {"Fe and Ag at 400 eV": -20.4, "Fe_pv and Ag_pv at 400 eV": 9.1, "Fe_sv_GW and Ag_sv_GW at 900 eV": 0.7}}, {"distance_Å": 1.8, "all_electrons_eV": 1.366, "VASP_eV": {"Fe and Ag at 400 eV": 1.212, "Fe_pv and Ag_pv at 400 eV": 1.554, "Fe_sv_GW and Ag_sv_GW at 900 eV": 1.378}}, {"distance_Å": 2.0, "all_electrons_eV": -0.948, "VASP_eV": {"Fe and Ag at 400 eV": -0.96, "Fe_pv and Ag_pv at 400 eV": -0.907, "Fe_sv_GW and Ag_sv_GW at 900 eV": -0.945}}, {"distance_Å": 2.2, "all_electrons_eV": -1.794, "VASP_eV": {"Fe and Ag at 400 eV": -1.788, "Fe_pv and Ag_pv at 400 eV": -1.778, "Fe_sv_GW and Ag_sv_GW at 900 eV": -1.79}}]}, "notes_on_the_results": {"doubts": ["CCSD(T) isn't given at 2 Å, where it probably missed its lowest state.", "At 1.4, 2, 2.2 Å a coupled-cluster amplitude is over 0.25, so one determinant describes the pair poorly, and MP2 and CCSD(T) are less sure there."]}, "run_times": ["a free atom's levels in PySCF, in r²SCAN and then Hartree–Fock, to choose its frozen core, 2 runs (1 atoms): 4 to 9 s each on 16 vCPUs (AMD EPYC).", "all-electron runs of a free atom in PySCF: a search of its configurations in r²SCAN, and then LDA, PBE0, ωB97M-V, Hartree–Fock, MP2 and CCSD(T), 2 runs (1 atoms): 110 to 135 s each on 16 vCPUs (AMD EPYC, Intel Xeon).", "all-electron runs of the pair at each distance in PySCF: a search of its configurations in r²SCAN, and then LDA, PBE0, ωB97M-V, Hartree–Fock, MP2 and CCSD(T) (2 atoms): 6,441 s on 32 vCPUs (AMD EPYC).", "a search of the pair's configurations, in all-electron Hartree–Fock in PySCF (2 atoms): 3,613 s on 16 vCPUs (AMD EPYC).", "all-electron runs of a free atom in PySCF, from each high-spin filling of its s and d orbitals: r²SCAN, LDA, PBE0, ωB97M-V, Hartree–Fock, MP2 and CCSD(T), 2 runs (1 atoms): 34 to 98 s each on 16 vCPUs (AMD EPYC).", "all-electron r²SCAN single points without spin in PySCF, of the pair and its atoms (2 atoms): 242 s on 16 vCPUs (AMD EPYC)."]}